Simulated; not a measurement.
{"series": "HfO2 with 2n Bi on cation sites and n anion vacancies, in a cell of 32 formula units, stress-free", "what_changes": "the number n", "about": "These values are gathered from the members' own records, and the series may have further members that aren't given here. A pair of members is compared in the methods that have both. The methods disagree on it if two put it in opposite orders, each by more than any stated margin, and it's otherwise too close to tell if one is within that margin. Signs are counted likewise. A percentage is null where the mean size is within the margin. Agreement between methods doesn't show that they're right.", "quantities": [{"quantity": "the monoclinic (P2₁/c) phase's energy over the polar phase's, in meV per formula unit", "methods_and_checks": ["DFT, from structures that the learned potential PET-MAD proposed. Each semilocal functional has its own relaxations, and any other method is a single point on those of r²SCAN+rVV10. The nearest checks against measurements follow, for r²SCAN+rVV10. The tetragonal phase's energy over the monoclinic's at 0 K, against the heats of that change in hot HfO2 and ZrO2: 28% too high on 2 values (mark 30%); the change is 98% off. This missed our marks. Whether the dopants with which one lab found a high remanent polarisation (Y, La, Sr, Ba, Nd, Sm and Er) favour polar over monoclinic HfO2, at 6.25%, more than those with a low one (Al, Ga, In, Mg, Co and Ni): 42 of 42 pairs go the right way. This met our marks. The order within either group wasn't tested. Which way HfO2's phases move with more Y, Sr, Ba, Mg or Ce, against experiment: 5 of 6 go the right way. This met our marks. The wrong one is Mg's."], "members": [{"member": "n = 0 (Hf32O64)", "r²SCAN+rVV10": -44.2, "r²SCAN": -61.7, "PBEsol": -60.8, "LDA": -49.6, "HSE06": -69.3, "RPA@r²SCAN": -45.1}, {"member": "n = 1 (Hf30Bi2O63)", "r²SCAN+rVV10": -24.3, "r²SCAN": -40.0, "PBEsol": -40.3, "LDA": -29.7, "HSE06": -47.6}, {"member": "n = 2 (Hf28Bi4O62)", "r²SCAN": -28.1, "PBEsol": -26.3, "LDA": -13.3, "HSE06": -42.2}]}, {"quantity": "the tetragonal (P4₂/nmc) phase's energy over the polar phase's, in meV per formula unit", "methods_and_checks": ["DFT, from structures that the learned potential PET-MAD proposed. Each semilocal functional has its own relaxations, and any other method is a single point on those of r²SCAN+rVV10. The nearest checks against measurements follow, for r²SCAN+rVV10. The tetragonal phase's energy over the monoclinic's at 0 K, against the heats of that change in hot HfO2 and ZrO2: 28% too high on 2 values (mark 30%); the change is 98% off. This missed our marks. Whether the dopants with which one lab found a high remanent polarisation (Y, La, Sr, Ba, Nd, Sm and Er) favour polar over monoclinic HfO2, at 6.25%, more than those with a low one (Al, Ga, In, Mg, Co and Ni): 42 of 42 pairs go the right way. This met our marks. The order within either group wasn't tested. Which way HfO2's phases move with more Y, Sr, Ba, Mg or Ce, against experiment: 5 of 6 go the right way. This met our marks. The wrong one is Mg's."], "members": [{"member": "n = 0 (Hf32O64)", "r²SCAN+rVV10": 81.3, "r²SCAN": 82.7, "PBEsol": 75.3, "LDA": 68.3, "HSE06": 77.2, "RPA@r²SCAN": 74.4}, {"member": "n = 1 (Hf30Bi2O63)", "note": "Its own record lists a doubt. The cell that is listed as tetragonal is so only on average. It has distorted with the cell's own period, and only 38% of the Hf and Zr that could have eight bonds keep them. An undistorted tetragonal phase would lie higher.", "r²SCAN+rVV10": 43.7, "r²SCAN": 44.8, "PBEsol": 38.2, "LDA": 33.9, "HSE06": 41.0}, {"member": "n = 2 (Hf28Bi4O62)", "note": "Its own record lists a doubt. The cell that is listed as tetragonal is so only on average. It has distorted with the cell's own period, and only 43% of the Hf and Zr that could have eight bonds keep them. An undistorted tetragonal phase would lie higher.", "r²SCAN": 5.5, "PBEsol": -2.7, "LDA": -13.1, "HSE06": 2.6}]}, {"quantity": "the polar phase's gap, in eV", "methods_and_checks": ["DFT, from structures that the learned potential PET-MAD proposed. Each semilocal functional has its own relaxations, and any other method is a single point on those of r²SCAN+rVV10. The gap counts a defect's level. The nearest checks against measurements follow. The HSE06 gap, against a film of Hf0.5Zr0.5O2: 6% too high on 1 value (mark 10%). This met our marks."], "members": [{"member": "n = 0 (Hf32O64)", "r²SCAN+rVV10": 4.98, "r²SCAN": 4.98, "PBEsol": 4.38, "LDA": 4.37, "HSE06": 6.14, "G₀W₀@r²SCAN": 6.47}, {"member": "n = 1 (Hf30Bi2O63)", "r²SCAN+rVV10": 2.93, "r²SCAN": 3.04, "PBEsol": 2.59, "LDA": 2.51, "HSE06": 3.69}, {"member": "n = 2 (Hf28Bi4O62)", "r²SCAN+rVV10": 2.93, "r²SCAN": 3.03, "PBEsol": 2.55, "LDA": 2.46, "HSE06": 3.68}], "agreement": {"margin": 0.03, "all methods": {"on_each_member's_sign": {"agree": 3, "disagree": 0}, "on_each_pair's_order": {"agree": 2, "disagree": 0, "too_close_to_tell": 1}}, "r²SCAN against r²SCAN+rVV10": {"on_each_member's_sign": {"agree": 3, "disagree": 0}, "on_each_pair's_order": {"agree": 2, "disagree": 0, "too_close_to_tell": 1}, "mean_difference": 0.07, "mean_absolute_difference_as_percent_of_the_mean_size": 1.9, "mean_absolute_difference_in_changes_between_members_as_percent_of_their_mean_size": 5.4}, "PBEsol against r²SCAN+rVV10": {"on_each_member's_sign": {"agree": 3, "disagree": 0}, "on_each_pair's_order": {"agree": 2, "disagree": 0, "too_close_to_tell": 1}, "mean_difference": -0.44, "mean_absolute_difference_as_percent_of_the_mean_size": 12.2, "mean_absolute_difference_in_changes_between_members_as_percent_of_their_mean_size": 12.7}, "LDA against r²SCAN+rVV10": {"on_each_member's_sign": {"agree": 3, "disagree": 0}, "on_each_pair's_order": {"agree": 2, "disagree": 0, "too_close_to_tell": 1}, "mean_absolute_difference_as_percent_of_the_mean_size": 13.8, "mean_absolute_difference_in_changes_between_members_as_percent_of_their_mean_size": 9.3}, "HSE06 against r²SCAN+rVV10": {"on_each_member's_sign": {"agree": 3, "disagree": 0}, "on_each_pair's_order": {"agree": 2, "disagree": 0, "too_close_to_tell": 1}, "mean_difference": 0.89, "mean_absolute_difference_as_percent_of_the_mean_size": 24.6, "mean_absolute_difference_in_changes_between_members_as_percent_of_their_mean_size": 20.0}}}, {"quantity": "the barrier to uniform reversal by the tetragonal structure, in meV per formula unit", "methods_and_checks": ["DFT, from structures that the learned potential PET-MAD proposed. Each semilocal functional has its own relaxations, and any other method is a single point on those of r²SCAN+rVV10. A barrier is its top over the starting state, so it leaves out the larger climb from any lower structure on the way. Barriers have no measured values. The nearest checks against measurements follow, for r²SCAN+rVV10. The steepest slope of a uniform reversal's energy against its polarisation, on the route where it's least, against the coercive fields along c of (111) HfO2 films with Ce, Y or Zr: 7.7 times as large on 5 values (mark 50%). This missed our marks. Films switch by nuclei and moving walls."], "members": [{"member": "n = 0 (Hf32O64)", "r²SCAN+rVV10": 85.6, "r²SCAN": 84.6, "PBEsol": 79.8, "LDA": 78.9, "HSE06": 80.2, "RPA@r²SCAN": 83.9}, {"member": "n = 1 (Hf30Bi2O63)", "r²SCAN+rVV10": 87.0, "r²SCAN": 84.8, "PBEsol": 79.5, "LDA": 79.4, "HSE06": 80.5}, {"member": "n = 2 (Hf28Bi4O62)", "r²SCAN+rVV10": 70.6, "r²SCAN": 72.3, "PBEsol": 62.9, "LDA": 58.9, "HSE06": 68.3}], "agreement": {"margin": 2.0, "all methods": {"on_each_member's_sign": {"agree": 3, "disagree": 0}, "on_each_pair's_order": {"agree": 2, "disagree": 0, "too_close_to_tell": 1}}, "r²SCAN against r²SCAN+rVV10": {"on_each_member's_sign": {"agree": 3, "disagree": 0}, "on_each_pair's_order": {"agree": 2, "disagree": 0, "too_close_to_tell": 1}, "mean_absolute_difference_as_percent_of_the_mean_size": 2.0, "mean_absolute_difference_in_changes_between_members_as_percent_of_their_mean_size": 23.8}, "PBEsol against r²SCAN+rVV10": {"on_each_member's_sign": {"agree": 3, "disagree": 0}, "on_each_pair's_order": {"agree": 2, "disagree": 0, "too_close_to_tell": 1}, "mean_difference": -7.0, "mean_absolute_difference_as_percent_of_the_mean_size": 8.6, "mean_absolute_difference_in_changes_between_members_as_percent_of_their_mean_size": 11.6}, "LDA against r²SCAN+rVV10": {"on_each_member's_sign": {"agree": 3, "disagree": 0}, "on_each_pair's_order": {"agree": 2, "disagree": 0, "too_close_to_tell": 1}, "mean_difference": -8.67, "mean_absolute_difference_as_percent_of_the_mean_size": 10.7, "mean_absolute_difference_in_changes_between_members_as_percent_of_their_mean_size": 30.5}, "HSE06 against r²SCAN+rVV10": {"on_each_member's_sign": {"agree": 3, "disagree": 0}, "on_each_pair's_order": {"agree": 2, "disagree": 0, "too_close_to_tell": 1}, "mean_difference": -4.73, "mean_absolute_difference_as_percent_of_the_mean_size": 5.8, "mean_absolute_difference_in_changes_between_members_as_percent_of_their_mean_size": 25.6}}}, {"quantity": "the barrier to uniform reversal across the cation planes, in meV per formula unit", "methods_and_checks": ["DFT, from structures that the learned potential PET-MAD proposed. Each semilocal functional has its own relaxations, and any other method is a single point on those of r²SCAN+rVV10. A barrier is its top over the starting state, so it leaves out the larger climb from any lower structure on the way. Barriers have no measured values. The nearest checks against measurements follow, for r²SCAN+rVV10. The steepest slope of a uniform reversal's energy against its polarisation, on the route where it's least, against the coercive fields along c of (111) HfO2 films with Ce, Y or Zr: 7.7 times as large on 5 values (mark 50%). This missed our marks. Films switch by nuclei and moving walls."], "members": [{"member": "n = 0 (Hf32O64)", "r²SCAN+rVV10": 167.7, "r²SCAN": 182.0, "PBEsol": 170.5, "LDA": 166.2, "HSE06": 200.1, "RPA@r²SCAN": 180.2}, {"member": "n = 1 (Hf30Bi2O63)", "r²SCAN+rVV10": 158.7, "r²SCAN": 171.0, "PBEsol": 158.5, "LDA": 155.2, "HSE06": 187.4}, {"member": "n = 2 (Hf28Bi4O62)", "r²SCAN+rVV10": 176.3, "r²SCAN": 192.0, "PBEsol": 172.3, "LDA": 164.8, "HSE06": 209.3}], "agreement": {"margin": 2.0, "all methods": {"on_each_member's_sign": {"agree": 3, "disagree": 0}, "on_each_pair's_order": {"agree": 2, "disagree": 0, "too_close_to_tell": 1}}, "r²SCAN against r²SCAN+rVV10": {"on_each_member's_sign": {"agree": 3, "disagree": 0}, "on_each_pair's_order": {"agree": 3, "disagree": 0}, "mean_difference": 14.1, "mean_absolute_difference_as_percent_of_the_mean_size": 8.4, "mean_absolute_difference_in_changes_between_members_as_percent_of_their_mean_size": 19.3}, "PBEsol against r²SCAN+rVV10": {"on_each_member's_sign": {"agree": 3, "disagree": 0}, "on_each_pair's_order": {"agree": 2, "disagree": 0, "too_close_to_tell": 1}, "mean_difference": -0.467, "mean_absolute_difference_as_percent_of_the_mean_size": 1.4, "mean_absolute_difference_in_changes_between_members_as_percent_of_their_mean_size": 38.6}, "LDA against r²SCAN+rVV10": {"on_each_member's_sign": {"agree": 3, "disagree": 0}, "on_each_pair's_order": {"agree": 2, "disagree": 0, "too_close_to_tell": 1}, "mean_difference": -5.5, "mean_absolute_difference_as_percent_of_the_mean_size": 3.3, "mean_absolute_difference_in_changes_between_members_as_percent_of_their_mean_size": 56.8}, "HSE06 against r²SCAN+rVV10": {"on_each_member's_sign": {"agree": 3, "disagree": 0}, "on_each_pair's_order": {"agree": 3, "disagree": 0}, "mean_difference": 31.4, "mean_absolute_difference_as_percent_of_the_mean_size": 18.7, "mean_absolute_difference_in_changes_between_members_as_percent_of_their_mean_size": 24.4}}}, {"quantity": "the barrier on the lowest free path found, in meV per formula unit", "methods_and_checks": ["DFT, from structures that the learned potential PET-MAD proposed. Each semilocal functional has its own relaxations, and any other method is a single point on those of r²SCAN+rVV10. A barrier is its top over the starting state, so it leaves out the larger climb from any lower structure on the way. On a free path the rows of atoms needn't reverse in step, so its barrier depends on the cell's size. The main method is r²SCAN+rVV10. The other methods have only the saddle that is highest in the main one. Barriers have no measured values. The nearest checks against measurements follow, for r²SCAN+rVV10. The steepest slope of a uniform reversal's energy against its polarisation, on the route where it's least, against the coercive fields along c of (111) HfO2 films with Ce, Y or Zr: 7.7 times as large on 5 values (mark 50%). This missed our marks. Films switch by nuclei and moving walls."], "members": [{"member": "n = 0 (Hf32O64)", "r²SCAN+rVV10": 60.9, "r²SCAN": 65.4, "PBEsol": 60.0, "LDA": 59.7}, {"member": "n = 1 (Hf30Bi2O63)", "r²SCAN+rVV10": 50.9, "r²SCAN": 56.8, "PBEsol": 50.4, "LDA": 48.1}, {"member": "n = 2 (Hf28Bi4O62)", "r²SCAN+rVV10": 33.1, "r²SCAN": 32.3, "PBEsol": 27.2, "LDA": 26.4, "HSE06": 28.9}]}, {"quantity": "the polarisation that reverses by the tetragonal structure, in μC/cm²", "methods_and_checks": ["DFT, from structures that the learned potential PET-MAD proposed. Each semilocal functional has its own relaxations, and any other method is a single point on those of r²SCAN+rVV10. The nearest checks against measurements follow, for r²SCAN+rVV10. The polarisation by the tetragonal route, against spontaneous ones inferred from Y-doped HfO2 films: 12% off on 3 values (mark 20%). This met our marks. That polarisation, against √3 times the remanent one of (111) HfO2 films with Ce, Y or Zr: 2.1 times as large on 5 values (mark 20%); the changes are 46% off; 2 of 2 go the right way. This missed our marks. A remanent value counts only the part of a film that is polar and switches."], "members": [{"member": "n = 0 (Hf32O64)", "r²SCAN+rVV10": 53.9, "r²SCAN": 52.2, "PBEsol": 54.4, "LDA": 56.9}, {"member": "n = 1 (Hf30Bi2O63)", "r²SCAN+rVV10": 48.2, "r²SCAN": 46.3, "PBEsol": 48.5, "LDA": 50.8}, {"member": "n = 2 (Hf28Bi4O62)", "r²SCAN+rVV10": 40.6, "r²SCAN": 38.6, "PBEsol": 41.1, "LDA": 43.5}], "agreement": {"margin": 0.3, "all methods": {"on_each_member's_sign": {"agree": 3, "disagree": 0}, "on_each_pair's_order": {"agree": 3, "disagree": 0}}, "r²SCAN against r²SCAN+rVV10": {"on_each_member's_sign": {"agree": 3, "disagree": 0}, "on_each_pair's_order": {"agree": 3, "disagree": 0}, "mean_difference": -1.87, "mean_absolute_difference_as_percent_of_the_mean_size": 3.9, "mean_absolute_difference_in_changes_between_members_as_percent_of_their_mean_size": 2.3}, "PBEsol against r²SCAN+rVV10": {"on_each_member's_sign": {"agree": 3, "disagree": 0}, "on_each_pair's_order": {"agree": 3, "disagree": 0}, "mean_difference": 0.433, "mean_absolute_difference_as_percent_of_the_mean_size": 0.9, "mean_absolute_difference_in_changes_between_members_as_percent_of_their_mean_size": 1.5}, "LDA against r²SCAN+rVV10": {"on_each_member's_sign": {"agree": 3, "disagree": 0}, "on_each_pair's_order": {"agree": 3, "disagree": 0}, "mean_difference": 2.83, "mean_absolute_difference_as_percent_of_the_mean_size": 6.0, "mean_absolute_difference_in_changes_between_members_as_percent_of_their_mean_size": 3.0}}}, {"quantity": "the polarisation that reverses across the cation planes, in μC/cm²", "methods_and_checks": ["DFT, from structures that the learned potential PET-MAD proposed. Each semilocal functional has its own relaxations, and any other method is a single point on those of r²SCAN+rVV10. The nearest checks against measurements follow, for r²SCAN+rVV10. The polarisation by the tetragonal route, against spontaneous ones inferred from Y-doped HfO2 films: 12% off on 3 values (mark 20%). This met our marks. That polarisation, against √3 times the remanent one of (111) HfO2 films with Ce, Y or Zr: 2.1 times as large on 5 values (mark 20%); the changes are 46% off; 2 of 2 go the right way. This missed our marks. A remanent value counts only the part of a film that is polar and switches."], "members": [{"member": "n = 0 (Hf32O64)", "r²SCAN+rVV10": 68.2, "r²SCAN": 69.3, "PBEsol": 67.7, "LDA": 67.4}, {"member": "n = 1 (Hf30Bi2O63)", "r²SCAN+rVV10": 67.6, "r²SCAN": 69.0, "PBEsol": 67.4, "LDA": 67.0}, {"member": "n = 2 (Hf28Bi4O62)", "r²SCAN+rVV10": 71.8, "r²SCAN": 73.2, "PBEsol": 71.5, "LDA": 71.0}], "agreement": {"margin": 0.3, "all methods": {"on_each_member's_sign": {"agree": 3, "disagree": 0}, "on_each_pair's_order": {"agree": 2, "disagree": 0, "too_close_to_tell": 1}}, "r²SCAN against r²SCAN+rVV10": {"on_each_member's_sign": {"agree": 3, "disagree": 0}, "on_each_pair's_order": {"agree": 2, "disagree": 0, "too_close_to_tell": 1}, "mean_difference": 1.3, "mean_absolute_difference_as_percent_of_the_mean_size": 1.9, "mean_absolute_difference_in_changes_between_members_as_percent_of_their_mean_size": 7.1}, "PBEsol against r²SCAN+rVV10": {"on_each_member's_sign": {"agree": 3, "disagree": 0}, "on_each_pair's_order": {"agree": 2, "disagree": 0, "too_close_to_tell": 1}, "mean_difference": -0.333, "mean_absolute_difference_in_changes_between_members_as_percent_of_their_mean_size": 7.1}, "LDA against r²SCAN+rVV10": {"on_each_member's_sign": {"agree": 3, "disagree": 0}, "on_each_pair's_order": {"agree": 3, "disagree": 0}, "mean_difference": -0.733, "mean_absolute_difference_as_percent_of_the_mean_size": 1.1, "mean_absolute_difference_in_changes_between_members_as_percent_of_their_mean_size": 4.8}}}]}